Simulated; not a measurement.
{"formula": "Ca(O2)2", "space_group": "P2/m", "property": "a calculation that gave no result", "of": {"calculation": "the phonons' Boltzmann equation", "settings": {"functional": "r2SCAN", "temperature": 300, "grain": 100}}, "method": {"name": "the phonons' Boltzmann equation, for the crystal as relaxed in r²SCAN+rVV10", "program": "dft"}, "notes": ["The remaining notes are on the crystal's structure and ground state.", "Where the moments lie on non-metals, the gap in r²SCAN+rVV10 can be far narrower than a hybrid functional's.", "r²SCAN+rVV10 can choose the wrong magnetic order, or give one to a crystal that really has none."], "caution": "Some of these results are doubtful; see the notes after them.", "structure": {"cell": {"a": 3.239, "b": 3.191, "c": 6.484, "beta": 97.14}, "sites": [["Ca", "1a", 0, 0, 0], ["O", "2m", 0.1049, 0, 0.4293], ["O", "2n", 0.4713, 0.5, 0.8828]], "relaxed_in": "r²SCAN+rVV10", "starting_structure": "a calculated one from the Alexandria database"}, "ground_state": {"method": "r²SCAN+rVV10", "program": "dft", "energy_above_hull_meV_per_atom": 87, "magnetic_order": "antiferromagnetic"}, "notes_on_the_results": {"notes": ["The conductivity isn't settled, since the fitted force constants miss the harmonic forces by 10.2%, where the limit is 5%. That is a failure of the fit, which in a magnet or a metal can come of the electrons changing their state as the atoms move.", "The remaining notes are on the crystal's structure and ground state.", "The crystal's strongest bonds, judged by their lengths, formed layers before its relaxation, and now form a three-dimensional network."]}, "run_times": {"this_calculation": ["Drawing of randomly displaced supercells: 2 s on 4 vCPUs (Intel Xeon).", "r²SCAN+rVV10 single point, 132 runs (spin-polarised): from 10 s (30 atoms, 18 k-points) to 44 s (50 atoms, 3×3×3 k-mesh) on 16 vCPUs (AMD EPYC), summing to 42 min.", "PBEsol single point (10 atoms, 75 k-points, spin-polarised): 5 s on 4 vCPUs (AMD EPYC).", "PBEsol relaxation, 3 runs (10 atoms, spin-polarised): from 8 s (144 k-points, 5 steps) to 10 s (144 k-points, 8 steps) on 16 vCPUs (AMD EPYC), summing to 26 s.", "PBEsol single point with band energies, 2 runs (10 atoms, 300 k-points, spin-polarised): 9 s (bands at 52 k-points) and 19 s (bands at 294 k-points) on 16 vCPUs (AMD EPYC).", "PBEsol single point with band energies (10 atoms, 300 k-points, bands at 17 k-points, spin-polarised): 14 s on 4 vCPUs (AMD EPYC).", "PBEsol DFPT permittivity and Born charges with their ground state (10 atoms, 300 k-points, 600-point k-mesh for the field's response in a reduced basis, 720-point k-mesh for the sum of the electric susceptibility, spin-polarised): 2.9 min on 16 vCPUs (AMD EPYC).", "phono3py, harmonic phonons, after a fit of force constants to given forces (5 atoms, 2,601 q-points): 31 s on 16 vCPUs (Intel Xeon).", "Together these used 12 vCPU-hours."]}}